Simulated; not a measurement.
{"reaction": "CrCp2 + NH3 → CrCp(NH2) + CpH", "what": "Exchange of Cp in bis(cyclopentadienyl)chromium with NH3, in the gas", "ligands": {"Cp": "cyclopentadienyl", "NH2": "amido"}, "about": "Each species is calculated as one uncharged molecule in vacuum, in its lowest form found, whatever its form in a real solid, liquid or vapour. Molecules are chosen to fill series, and some have never been made.", "series": ["Exchange of Cp in MCp2 with NH3, in the gas", "Exchange of Cp in CrCp2 with a co-reactant, in the gas"], "method": {"program": "The DFT code, in Gaussian basis sets, with all electrons and scalar relativity (X2C).", "structures": "Shapes, conformers and spins were searched with the learned potential OrbMol-v2. The lowest few of each spin were then relaxed in PBE0-D3(BJ), which also gave the harmonic vibrations. That used x2c-TZVPPall on C and H, and the energies' basis on other atoms.", "energies": "Single points on those structures, each with a search for lower electronic states, in x2c-TZVPPall (quadruple zeta from K on) with added diffuse functions, and with no counterpoise correction. Open shells are unrestricted, and so is a singlet where that lowers it. Each species has the spin that is lowest in ωB97M-V, which is the main method. ωB97M(2) is a double hybrid. Its second-order term can fail badly for a partly filled d shell, above all in the first row.", "CCSD(T)": "On restricted Hartree–Fock orbitals, in x2c-TZVPPall, plus MP2's change on going to x2c-QZVPPall with added diffuse functions. Hf to Hg instead have cc-pwCVTZ-PP and cc-pwCVQZ-PP, with core potentials. The valence is correlated, with any shells just under it, and the rest is frozen. It isn't extrapolated to a complete basis. Where CCSD(T)'s reference wasn't Hartree–Fock's lowest determinant, both runs of MP2 kept that reference, by maximum overlap. ", "thermal_terms": "An ideal gas at 1 bar, of rigid rotors with PBE0-D3(BJ)'s unscaled harmonic vibrations. The entropy of modes under about 100 cm⁻¹ is damped by Grimme's formula. Only one conformer counts, so entropies and free energies of floppy molecules are rough. All the methods share these terms, and the spin–orbit shift.", "charges_and_bond_orders": "Intrinsic charges and spin populations come from the DFT code's own form of intrinsic atomic orbitals, and bond orders are Wiberg–Mayer indices in similar orbitals.", "spin_orbit_coupling": "Only degenerate radicals' first-order lowering is counted, from their PBE0 orbitals, or for a free atom from the DFT code's built-in PBE atom."}, "check_against_measurements": "This reaction counts as unchecked, as the check had too few cases like it. On 30 measured exchange enthalpies (nearly all the mean, per ligand, of replacing all of a centre's halides, methyls or hydrides with HF or water), ωB97M-V is off by a mean of 5 kJ/mol (11%), and passes the marks that were set beforehand.", "check_of_the_search": "Of 139 random reactions that were searched again, with 2.5 times the effort and other random starts, 0 of 263 species and 2 of 32 saddles came out over 4 kJ/mol lower. The largest fall in a barrier was 41 kJ/mol (13%). The reaction enthalpies moved by a mean of 0.1 kJ/mol (0.04%). That leaves out 1 whose repeat hadn't ended.", "doubts": ["Some of these results are doubtful; see the notes after them."], "products_less_reactants": {"enthalpy_at_298_K_kJ_per_mol": {"ωB97M-V": 122.7, "PBE0-D3(BJ)": 113.6, "r²SCAN-D4": 139.6, "ωB97M(2)": 180.3, "CCSD(T)": 145.5}, "its_parts_kJ_per_mol": {"ωB97M-V electronic energy": 126.7, "spin–orbit shift": 0.7, "PBE0-D3(BJ) zero-point energy": -4.1, "heating to 298 K": -0.6}, "ωB97M-V_Gibbs_energy_at_1_bar_kJ_per_mol": {"298 K": 102, "500 K": 88, "700 K": 74}, "D3(BJ)_dispersion's_part_of_PBE0's_value_kJ_per_mol": 7.7}, "barrier": {"path": "One step, in the reactant's spin, in which one molecule of the co-reactant binds to the centre, and passes a hydrogen to the leaving ligand's donor atom. No other mechanism was searched, and one may be faster. No saddle in the product's spin was searched, nor the crossing to it, so the real rate may be higher or lower by powers of ten. Any complex of the two reactants isn't calculated here. Where a Lewis acid meets a base such as NH3 or H2O, the barrier from their complex can be higher by 100 kJ/mol or more.", "search": "It's the lowest found in 24 tries with the learned potential OrbMol-v2, refined in PBE0-D3(BJ). It was followed downhill to both sides in PBE0-D3(BJ) too.", "check_against_measurements": "This kind of step is unchecked, as the check had no such case. A check on 9 measured activation energies (of β-hydride elimination from alkyls of B, Al and Ga, and of the decay of SiH4, Si2H6 and GeH4) missed its marks, as only 5 gave a saddle in PBE0. With ωB97M-V added for such saddles, 9 of the same cases give one, and ωB97M-V is off by a mean of 10 kJ/mol (6.3%), and most on Si2H6, whose saddle lies under its products. Its changes between like molecules are 83% off, and too few are clear for a verdict.", "notes": ["The saddle is a triplet, and leads to products of that spin or to their complex. Reaching the quintet product needs a change of spin, and a saddle in that spin may lie lower."], "from_the_separate_reactants_to_the_saddle_without_tunnelling": {"enthalpy_at_298_K_kJ_per_mol": {"ωB97M-V": 182.4, "PBE0-D3(BJ)": 158.3, "r²SCAN-D4": 140.8, "ωB97M(2)": 188.2, "CCSD(T)": 176.8}, "agreement": "The 5 values agree on its sign. They span 47 kJ/mol, or 26% of ωB97M-V's.", "its_parts_kJ_per_mol": {"ωB97M-V electronic energy": 192.0, "spin–orbit shift": 1.8, "PBE0-D3(BJ) zero-point energy": -5.1, "heating to 298 K": -6.3}, "PBE0-D3(BJ)_entropy_at_298_K_J_per_mol_K": -148, "ωB97M-V_Gibbs_energy_at_1_bar_kJ_per_mol": {"298 K": 227, "500 K": 257, "700 K": 286}, "D3(BJ)_dispersion's_part_of_PBE0's_value_kJ_per_mol": -13.2}, "saddle_in_PBE0-D3(BJ)": {"imaginary_wavenumber_cm⁻¹": 1108, "breaking": [{"bond": "N–H", "length_Å": 1.463, "order": 0.32}, {"bond": "Cr–C", "length_Å": 2.91, "order": 0.04}], "forming": [{"bond": "C–H", "length_Å": 1.269, "order": 0.53}, {"bond": "Cr–N", "length_Å": 1.989, "order": 0.59}], "moving_hydrogen's_intrinsic_charge_e": 0.24, "centre's_intrinsic_charge_e": 1.09, "atoms_Å": "Cr 0.000 0.000 0.000; C 0.981 1.852 -2.019; C -0.372 2.335 -1.939; C -1.254 1.287 -1.813; C -0.541 0.044 -1.993; C 0.844 0.366 -2.022; H 1.720 2.350 -2.641; H -0.640 3.381 -1.857; H -2.324 1.378 -1.682; H -1.000 -0.883 -2.307; H 1.615 -0.300 -2.383; C -0.504 -2.186 0.105; C -1.586 -1.471 0.641; C -1.113 -0.723 1.750; C 0.268 -0.992 1.904; C 0.651 -1.886 0.868; H -0.532 -2.811 -0.774; H -2.590 -1.454 0.247; H -1.703 -0.063 2.367; H 0.915 -0.583 2.662; H 1.643 -2.273 0.695; N 1.219 1.478 0.534; H 1.282 2.062 -0.805; H 2.174 1.158 0.654; H 0.988 2.006 1.370"}}, "rates": {"method": "Transition-state theory for this one path, with no tunnelling or recrossing, for a free precursor molecule in 100 Pa of the co-reactant. It's capped where the step or its reverse would outrun the collisions of hard spheres 5 Å across. Where the two bind by over about 90 kJ/mol, most of the precursor can be held as their complex, and reacts more slowly than this. No saddle in the product's spin was searched, nor the crossing to it, so the real rate may be higher or lower by powers of ten. It's the forward rate alone, in the high-pressure limit, so a small molecule at a reactor's pressure can be far slower, and a surface far faster. The rates aren't checked against measurements, and an error of 10 kJ/mol changes one 8-fold at 300 °C. The methods share their entropies, whose error can be tenfold too, and isn't in the spread.", "200 °C": {"log10_of_the_rate_per_s": {"ωB97M-V": -17.9, "PBE0-D3(BJ)": -15.2, "r²SCAN-D4": -13.3, "ωB97M(2)": -18.5, "CCSD(T)": -17.3}, "spread_across_methods_in_powers_of_ten": 5.2, "in_ωB97M-V": {"set_by": "the saddle", "ΔH_kJ_per_mol": 183, "log10_of_the_prefactor_of_exp(−ΔH/RT)_per_s": 2.3}}, "300 °C": {"log10_of_the_rate_per_s": {"ωB97M-V": -14.3, "PBE0-D3(BJ)": -12.1, "r²SCAN-D4": -10.5, "ωB97M(2)": -14.8, "CCSD(T)": -13.8}, "spread_across_methods_in_powers_of_ten": 4.3, "in_ωB97M-V": {"set_by": "the saddle", "ΔH_kJ_per_mol": 183, "log10_of_the_prefactor_of_exp(−ΔH/RT)_per_s": 2.4}}, "400 °C": {"log10_of_the_rate_per_s": {"ωB97M-V": -11.8, "PBE0-D3(BJ)": -9.9, "r²SCAN-D4": -8.5, "ωB97M(2)": -12.2, "CCSD(T)": -11.3}, "spread_across_methods_in_powers_of_ten": 3.7, "in_ωB97M-V": {"set_by": "the saddle", "ΔH_kJ_per_mol": 184, "log10_of_the_prefactor_of_exp(−ΔH/RT)_per_s": 2.5}}}, "species": [{"species": "CrCp2", "name": "bis(cyclopentadienyl)chromium", "formula": "C10H10Cr", "spin": "triplet", "⟨S²⟩_in_ωB97M-V": 2.026, "spins_tried": ["singlet", "triplet", "quintet"], "electronic_energies_of_other_low_spins_over_this_one_kJ_per_mol": {"quintet": {"ωB97M-V": 19.6, "PBE0-D3(BJ)": 23.2, "r²SCAN-D4": 50.8, "ωB97M(2)": 78.4}, "broken-symmetry singlet (a mixture of spins, with ⟨S²⟩ = 0.86 in ωB97M-V)": {"ωB97M-V": 37.2, "PBE0-D3(BJ)": 45.2, "r²SCAN-D4": 51.6, "ωB97M(2)": 39.7}}, "starts_relaxed": {"by the learned potential": 102, "by DFT, until clearly higher": 3}, "in_PBE0-D3(BJ)": {"bonds_to_the_centre": [{"ligand": "Cp", "count": 2, "binds": "by 5 of its 5 possible donor atoms", "distances_Å": {"Cr–C": [2.105, 2.115, 2.164, 2.181, 2.212]}, "sum_of_those_bonds'_orders": 1.5, "ligand's_intrinsic_charge_e": -0.49}], "angles_degrees": {"Cp–Cr–Cp": [178]}, "centre's_charge_e": {"intrinsic": 0.97, "Bader": 1.15}, "centre's_intrinsic_spin_population": 2.13, "dipole_moment_D": 0.4, "highest_filled_level_eV": -4.34, "orbital_gap_eV": 3.59, "zero_point_energy_kJ_per_mol": 440.7, "entropy_at_298_K_J_per_mol_K": 397, "strongest_harmonic_infrared_bands_[cm⁻¹,km/mol]": [[219, 34], [776, 40], [817, 88], [1009, 42], [1025, 35]], "atoms_Å": "Cr 0.000 0.000 0.000; C 1.259 0.995 -1.477; C 0.480 1.925 -0.733; C -0.898 1.631 -0.980; C -0.947 0.522 -1.874; C 0.380 0.141 -2.175; H 2.336 0.932 -1.483; H 0.863 2.724 -0.118; H -1.746 2.175 -0.594; H -1.840 0.044 -2.246; H 0.671 -0.699 -2.786; C 0.240 -2.010 0.893; C -1.080 -1.539 1.073; C -1.019 -0.322 1.813; C 0.360 -0.050 2.083; C 1.127 -1.101 1.508; H 0.526 -2.884 0.328; H -1.975 -2.012 0.700; H -1.862 0.264 2.144; H 0.748 0.783 2.646; H 2.203 -1.176 1.512"}}, {"species": "NH3", "name": "ammonia", "formula": "H3N", "smiles": "N", "spin": "singlet"}, {"species": "CrCp(NH2)", "name": "amido(cyclopentadienyl)chromium", "formula": "C5H7CrN", "spin": "quintet", "⟨S²⟩_in_ωB97M-V": 6.039, "spins_tried": ["singlet", "triplet", "quintet"], "starts_relaxed": {"by the learned potential": 46, "by DFT, until clearly higher": 5}, "in_PBE0-D3(BJ)": {"bonds_to_the_centre": [{"ligand": "Cp", "count": 1, "binds": "by 5 of its 5 possible donor atoms", "distances_Å": {"Cr–C": [2.292, 2.293, 2.319, 2.319, 2.327]}, "sum_of_those_bonds'_orders": 0.86, "ligand's_intrinsic_charge_e": -0.61}, {"ligand": "NH2", "count": 1, "distances_Å": {"Cr–N": 1.866}, "bond_order": 0.94, "relaxed_force_constant_N_per_m": 308, "ligand's_intrinsic_charge_e": -0.45}], "angles_degrees": {"Cp–Cr–N": [180]}, "centre's_charge_e": {"intrinsic": 1.06, "Bader": 1.17}, "centre's_intrinsic_spin_population": 4.07, "dipole_moment_D": 0.26, "highest_filled_level_eV": -5.23, "orbital_gap_eV": 4.06, "zero_point_energy_kJ_per_mol": 283.5, "entropy_at_298_K_J_per_mol_K": 386, "strongest_harmonic_infrared_bands_[cm⁻¹,km/mol]": [[550, 21], [572, 93], [659, 102], [800, 150], [1562, 28]], "atoms_Å": "Cr 0.000 0.000 0.000; C 0.264 1.163 -1.989; C -0.792 1.755 -1.243; C -0.247 2.313 -0.067; C 1.128 1.996 -0.046; C 1.448 1.311 -1.251; H 0.164 0.673 -2.946; H -1.827 1.804 -1.548; H -0.791 2.844 0.699; H 1.828 2.262 0.731; H 2.428 0.956 -1.534; N -0.336 -1.621 0.861; H -0.850 -1.746 1.723; H -0.035 -2.536 0.554"}}, {"species": "CpH", "name": "cyclopentadiene", "formula": "C5H6", "smiles": "C1=CCC=C1", "spin": "singlet"}], "notes_on_the_results": {"doubts": ["The reaction energy by ωB97M(2) lies 41 kJ/mol outside the range of ωB97M-V, PBE0-D3(BJ) and r²SCAN-D4. Either side may be wrong, as where one determinant describes a species badly.", "In ωB97M-V the quintet of CrCp2 is only 20 kJ/mol higher, which is too little to be sure of its spin.", "The DFT code warned of CrCp2 in CCSD(T) (reference not lowest), so that method's value is less sure."]}, "run_times": ["search over shapes, conformers and spins, with the learned potential OrbMol-v2, 4 runs (4 to 21 atoms): 11 to 262 s each on 4 vCPUs (AMD EPYC, Intel Xeon).", "PBE0-D3(BJ) relaxations and vibrations, in the DFT code, 2 runs (14 to 21 atoms): 873 to 2,406 s each on 8 vCPUs (AMD EPYC).", "single points in four functionals, with PBE0's charges and bond orders, in the DFT code, 5 runs (14 to 21 atoms): 208 to 754 s each on 8 vCPUs (AMD EPYC).", "PBE0-D3(BJ) relaxation along soft imaginary modes, and vibrations, in the DFT code (21 atoms): 1,946 s on 8 vCPUs (AMD EPYC).", "PBE0-D3(BJ) relaxations and vibrations, in the DFT code, 2 runs (4 to 11 atoms): 7 to 23 s each on 4 vCPUs (AMD EPYC).", "single points in four functionals, with PBE0's charges and bond orders, in the DFT code, 2 runs (4 to 11 atoms): 15 to 40 s each on 4 vCPUs (AMD EPYC).", "CCSD(T) in a triple-zeta basis, and MP2 in a quadruple-zeta one, in the DFT code, 2 runs (21 atoms): 289 to 327 s each on one H100.", "CCSD(T) in a triple-zeta basis, and MP2 in a quadruple-zeta one, in the DFT code (4 atoms): 3 s on 4 vCPUs (AMD EPYC).", "CCSD(T) in a triple-zeta basis, and MP2 in a quadruple-zeta one, in the DFT code (14 atoms): 1,214 s on 16 vCPUs (AMD EPYC).", "CCSD(T) in a triple-zeta basis, and MP2 in a quadruple-zeta one, in the DFT code (11 atoms): 24 s on 8 vCPUs (AMD EPYC).", "search for the saddle point, with the learned potential OrbMol-v2 (25 atoms): 632 s on 4 vCPUs (AMD EPYC).", "PBE0-D3(BJ) saddle search and vibrations, in the DFT code (25 atoms): 1,413 s on 16 vCPUs (AMD EPYC).", "single points in four functionals, with PBE0's charges and bond orders, in the DFT code (25 atoms): 572 s on 16 vCPUs (AMD EPYC).", "CCSD(T) in a triple-zeta basis, and MP2 in a quadruple-zeta one, in the DFT code (25 atoms): 193 s on one H200."]}